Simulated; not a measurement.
{"formula": "RbKFe2P2", "space_group": "P4mm", "property": "electric field gradients and quadrupole couplings", "method": {"name": "r²SCAN+rVV10", "program": "dft", "known_error": "In our tests on 74 crystals, none a known magnet or with a U, 83 quadrupole couplings lay typically 10% from the measured ones, but small ones can be far off, and in four salts with nearly degenerate d orbitals Fe's Mössbauer splittings were mostly 1.6 to 3 times too large."}, "notes": ["The gradients are for atoms at rest. Vzz is the tensor's principal value of largest size. A coupling is the size of eQVzz/h, for the isotope's tabulated quadrupole moment Q (Stone, IAEA, INDC(NDS)-0833, 2021). A site's number counts its element's sites in the structure's order.", "The remaining notes are on the crystal's structure and ground state.", "In square sheets of Fe in tetrahedra, r²SCAN gives moments that are too large, and often a gap. Real crystals with such sheets are mostly metals, with smaller moments or, as in FeSe and LiFeAs, no magnetic order.", "r²SCAN+rVV10 can give a metal moments that are too large, or that the real one lacks, and can choose the wrong order."], "caution": "Some of these results are doubtful; see the notes after them.", "structure": {"cell": {"a": 3.856, "c": 11.006}, "sites": [["Rb", "1a", 0, 0, 0], ["K", "1b", 0.5, 0.5, 0.4258], ["Fe", "2c", 0.5, 0, 0.7041], ["P", "1a", 0, 0, 0.5883], ["P", "1b", 0.5, 0.5, 0.8196]], "relaxed_in": "r²SCAN+rVV10", "starting_structure": "a calculated one from the Open Quantum Materials Database"}, "values": {"sites": {"Rb": {"Vzz_1e21_V_per_m2": -4.25, "asymmetry": 0.07, "isotope": "87Rb", "quadrupole_coupling_size_MHz": 13.7, "highest_NQR_line_MHz": 6.86}, "K": {"Vzz_1e21_V_per_m2": -1.02, "asymmetry": 0.09, "Vzz_axis": "along c", "isotope": "39K", "quadrupole_coupling_size_MHz": 1.48, "highest_NQR_line_MHz": 0.741}, "Fe": {"Vzz_1e21_V_per_m2": 3.3, "asymmetry": 0.02}, "P1": {"Vzz_1e21_V_per_m2": 1.37, "asymmetry": 0.67}, "P2": {"Vzz_1e21_V_per_m2": 1.47, "asymmetry": 0.76}}}, "ground_state": {"method": "r²SCAN+rVV10", "program": "dft", "energy_above_hull_meV_per_atom": 0, "magnetic_order": "antiferromagnetic"}, "notes_on_the_results": {"notes": ["At Rb, Fe, P1 and P2, a coarser mesh of k-points may change the gradient by up to a quarter, or by 0.04 × 10²¹ V/m² where it is small.", "The gradients are those of the magnetic state, whose order, uneven filling of the orbitals or slight distortion can give a site a gradient or an asymmetry that the structure's symmetry forbids. Where it makes a site's atoms differ, the largest is given. Vzz runs from −1.02 to −0.81 at K, from −4.25 to −3.88 at Rb, from +0.91 to +1.37 at P1 and from +1.01 to +1.47 at P2. An NQR line leaves out the hyperfine field of that order, which would split it.", "The remaining notes are on the crystal's structure and ground state.", "In its magnetic order, a distortion strains the crystal by up to 1.7% and shifts atoms by up to 0.03 Å, which is averaged out in the structure that is given."]}, "run_times": {"this_property": ["r²SCAN+rVV10 single point with electric field gradients, 2 runs (24 atoms, spin-polarised): 94 s (160 k-points) and 3.4 min (300 k-points) on 16 vCPUs (Intel Xeon)."]}}